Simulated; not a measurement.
{"formula": "UAsP", "space_group": "P4/nmm", "property": "surface energy and work function", "of": {"face": "(1 0 1)", "termination": "P, with As at 0.47 Å beneath it as cut"}, "method": {"name": "r²SCAN on a slab", "program": "dft", "known_error": "In our r²SCAN tests on four faces of Fe and Ni, work functions were 0.25 to 1.0 eV too low, and Fe's mean surface energy matched measurement; other magnets' are untested."}, "notes": ["The slab was started in the crystal's magnetic order, and no other was tried at the face.", "Its f electrons can settle in other orbitals than the crystal's, which isn't checked directly. In our tests that moved a metal's surface energy by about 0.1 J/m², and made an oxide's far too high.", "The surface stress is rough: in our test on one face of a metal, it went from 0.8 to 1.9 N/m with the mesh and the thickness.", "The moments are sizes, for each element's outermost atoms, however deep those lie. Each is within a sphere whose radius is about 0.4 of its atom's shortest bond, so a change in that bond at the face changes the value by that alone.", "The cut breaks 11.3 U–P (2.81 to 2.82 Å), 5.6 As–As (2.69 to 2.83 Å) and 5.6 U–As (3.05 Å) bonds per nm², for the two new faces together.", "The slab is bare and stoichiometric. A learned potential (PET-OMat) chose its cut and starting positions, from which r²SCAN relaxed it. A reconstruction may have been missed, and no other thickness was tried.", "The values leave out spin–orbit coupling.", "The remaining notes are on the crystal's structure and ground state.", "A partly filled 5f shell has several states in r²SCAN, and a calculation can end in one that is up to 0.1 eV per atom above the lowest, with another gap and another ranking of the magnetic orders. In our tests, r²SCAN's volumes for metals with moments on uranium ran from 4% too small to 7% too large.", "DFT can miss strong correlation in the 5f bands of uranium, so the real states at the Fermi level may be quite different.", "r²SCAN can give a metal moments that are too large, or that the real one lacks, and can choose the wrong order."], "caution": "Some of these results are doubtful; see the notes after them.", "structure": {"origin_choice": 2, "cell": {"a": 3.899, "c": 8.147}, "sites": [["U", "2c", 0.25, 0.25, 0.293], ["As", "2a", 0.75, 0.25, 0], ["P", "2c", 0.25, 0.25, 0.6381]], "relaxed_in": "r²SCAN", "starting_structure": "a calculated one from the Materials Project", "slab": {"atoms": 36, "thickness_A": 10.5, "surface_cell": {"a": 7.89, "b": 9.01, "gamma": 89.8}}}, "values": {"surface_energy_J_per_m2": 1.14, "work_function_eV": 4.87, "tensile_surface_stress_averaged_over_directions_N_per_m": 0.7, "outer_atoms_move_out_from_slab_middle_A": {"P": -0.08}, "moment_within_spheres_of_topmost_atoms_μB": {"U": 2.02}, "their_moment_within_spheres_in_the_crystal_μB": {"U": 1.8}}, "ground_state": {"method": "r²SCAN", "program": "dft", "energy_above_hull_meV_per_atom": 0, "magnetic_order": "antiferromagnetic"}, "notes_on_the_results": {"notes": ["Those differ slightly, which adds to the error of any difference between the runs, and can by itself fail a check.", "The remaining notes are on the crystal's structure and ground state.", "The ground state's moments on uranium are the spins alone, without the orbital moments that spin–orbit coupling brings. The real moments on uranium, and their order, may be quite different, and in many such metals they vanish.", "In its magnetic order, a distortion strains the crystal by up to 1.2% and shifts atoms by up to 0.06 Å, which is averaged out in the structure that is given.", "Spin–orbit coupling takes the ground state's density of states at the Fermi level from 0.38 to 0.47 per eV per atom."]}, "run_times": {"this_property": ["The learned potential PET-OMat, first guess at the structure, which DFT may not use (12 atoms): 10 s on 4 vCPUs (Intel Xeon).", "The learned potential PET-OMat, screening and relaxations of candidate slabs, 3 runs (at most 96 atoms): from 31 s (1 face) to 2.8 min (13 faces) on 16 vCPUs, summing to 4.4 min.", "r²SCAN relaxation in a fixed cell, 4 runs (spin-polarised, cell with vacuum): from 99 s (24 atoms, 50 k-points, 5 steps) to 6.3 min (36 atoms, 20 k-points, 9 steps) on 16 vCPUs (Intel Xeon), summing to 12 min.", "r²SCAN single point, 7 runs (spin-polarised): from 60 s (12 atoms, 840 k-points) to 7.8 min (36 atoms, 42 k-points, cell with vacuum) on 16 vCPUs (Intel Xeon), summing to 20 min.", "r²SCAN relaxation in a fixed cell (24 atoms, 50 k-points, spin-polarised, cell with vacuum, 7 steps): 39 min on 16 vCPUs (Intel Xeon).", "r²SCAN single point (24 atoms, 105 k-points, spin-polarised, cell with vacuum): 7.0 min on 32 vCPUs (AMD EPYC).", "Together these used 24 vCPU-hours.", "These runs were for 5 cuts of its faces together."]}}